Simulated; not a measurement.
{"material": "R-3m As(0001) on P6₃/mmc MnAs(10-11)", "family": "joints between two conductors", "design": {"substrate": "MnAs", "film": "As", "fit": 1}, "method": "One abrupt interface between two stoichiometric slabs in vacuum, at 0 K, with the film strained to the substrate. Indices are on the axes of each space group's standard setting. Each crystal was relaxed beforehand in r²SCAN+rVV10 in VASP. The learned potential PET-MAD ranked its faces and endings, and with D3 chose the arrangement, and but for magnetic metals and some other magnets set the film's thinning and inner displacements and each slab's far face, which DFT holds as they are. r²SCAN+rVV10 in our DFT code (PAW, 480 eV, dipole correction) relaxed up to 6 Å on each side of the interface, and the same atoms of each slab alone, for up to three pairs of endings. The values are those of the pair with the highest work of separation less the cost of its two cuts, which is the potential's less what the bare slabs gain in DFT.", "check_against_measurements": {"summary": "The works were compared with published values for 30 pairs. The 6 pairs of solid elements, whose values rest on estimated surface energies, were 0.27 J/m² off (root mean square), but the 24 of a metal on a carbide, nitride or boride, mostly measured as liquid drops and then raised by 28% (the median by which the solid metals' calculated surface energies exceed their liquids' measured surface tensions), were 1.3 J/m² too high on average, and their differences hardly beat predicting none (1.15 against 1.26 J/m²). The work functions of 41 faces, nearly all of elements, were 0.31 eV off, and 0.11 eV too low on average. Works between other compounds, and the distance, are unchecked. About a fifth of the library was added after this comparison: most of its magnets, ordered alloys and semimetals, every crystal of over 24 atoms, and those with Pr, Nd or a noble gas.", "properties": {"work of separation": {"bar": "missed, with an error in a change of 1.18 J/m², against a bar of 0.45 and 1.44 for predicting no change", "least_change_taken_as_resolved": "1.45 J/m²"}, "contact potential": {"bar": "missed, with an error in a change of 0.41 eV, against a bar of 0.30 and 0.82 for predicting no change", "least_change_taken_as_resolved": "0.45 eV"}}}, "warnings": ["r²SCAN often makes a magnetic metal's moments too large, as it may MnAs's.", "Nothing tests how far the two crystals would react in time, or whether this interface could be grown. Other faces, endings or oxygen contents can give very different values."], "caution": "Some of these results are doubtful; see the notes after them.", "substrate": {"formula": "MnAs", "space_group": "P6_3/mmc", "lattice_lengths_A": [3.736, 3.736, 5.686], "face": "(10-11)", "cells_in_the_ending": 1, "outer_planes_before_relaxing": "Mn, MnAs at 1.3 Å, As at 1.6 Å, Mn at 2.8 Å", "on_the_relaxed_bare_face": "each element's outermost atom lies at a depth of 0.0 Å for Mn and 0.8 Å for As", "bare_work_function_eV": 3.56}, "film": {"formula": "As", "space_group": "R-3m", "lattice_lengths_A": [3.765, 3.765, 10.711], "face": "(0001)", "cells_in_the_ending": 1, "outer_planes_before_relaxing": "As, As at 1.3 Å", "note": "The lattice lengths are the unstrained crystal's, and the bare levels the strained film's.", "bare_work_function_eV": 4.42}, "fit": "4 cells of As(0001) on 2 of MnAs(10-11), with [1-210] along [1-210], in 48.9 Å² and 72 atoms; the film is strained by +0.3% and −0.8% in the plane and +1.0% along its normal", "values": {"work_of_separation_J_per_m2": 1.13, "shortest_distance_across_A": 2.47, "contact_potential_eV": 0.86}, "standard_errors": {}, "definitions": {"work_of_separation_J_per_m2": "The energy to part the interface into two relaxed slabs, with the film still strained.", "shortest_distance_across_A": "The shortest distance between an atom of the substrate and one of the film.", "contact_potential_eV": "The film's work function less the substrate's, on the bare faces that join."}, "search": ["the learned potential PET-MAD, with D3's dispersion, relaxed 32 placings of 2 pairs of endings, and has a work of separation of 2.73 J/m² for this one", "MnAs ends, before relaxing and in one cell of its face, in Mn, MnAs at 1.3 Å, As at 1.6 Å, Mn at 2.8 Å", "As ends, before relaxing and in one cell of its face, in As, As at 1.3 Å", "the potential has no spin, and was given V in place of Mn", "in the search, magnetic MnAs kept its bulk's structure throughout"], "other_endings": [], "bonding": "shortest distance across 2.47 Å (As–Mn, the film's atom first); contacts within 1.17 times their covalent radii and 0.7 Å of both atoms' shortest: As–Mn 16.4 per nm² at 2.47–2.91 Å", "magnetism": ["bulk MnAs is ferromagnetic, with 3.8 µB on Mn and 3.6 µB for each formula unit, which came lowest from 6 collinear starts in VASP's r²SCAN before it was relaxed, by 61 meV for each magnetic atom; longer and non-collinear orders weren't tried, and the real crystal's may differ", "in our DFT code's spheres, which differ from VASP's, its magnetic atoms nearest the interface have 3.6 to 3.8 µB on Mn, against 4.0 µB on Mn at the bare face; inside the slab they have 3.6 to 3.7 µB on Mn", "with spins started as in the bulk, the joined cell has 72.2 µB, and its parts 73.7"], "moments_of_the_structures_atoms_bohr_magnetons": [-0.27, 3.84, -0.29, 3.66, -0.21, 3.65, -0.17, 3.71, -0.16, 3.72, -0.16, 3.63, -0.16, 3.66, -0.18, 3.57, -0.13, 3.6, -0.18, 3.62, -0.27, 3.85, -0.29, 3.66, -0.21, 3.65, -0.17, 3.7, -0.16, 3.7, -0.16, 3.68, -0.17, 3.69, -0.18, 3.64, -0.16, 3.8, -0.14, 3.85, 0.0, 0.0, 0.0, 0.0, 0.01, 0.0, 0.04, -0.04, -0.0, -0.0, -0.0, -0.0, 0.01, -0.0, 0.03, -0.02, -0.0, -0.0, 0.0, -0.0, 0.0, 0.0, 0.06, -0.01, 0.0, -0.0, 0.0, -0.0, 0.0, -0.0, 0.03, -0.04], "structure": {"cell_A": [[3.736, 0.0, 0.0], [0.0, 13.084, 0.0], [0.0, 0.0, 40.32]], "symbols": "As Mn As Mn As Mn As Mn As Mn As Mn As Mn As Mn As Mn As Mn As Mn As Mn As Mn As Mn As Mn As Mn As Mn As Mn As Mn As Mn As As As As As As As As As As As As As As As As As As As As As As As As As As As As As As As As", "substrate_atoms": 40, "positions_from_the_learned_potential_A": [[0.0, 0.84, 6.61], [1.87, 2.61, 6.85], [3.74, 4.38, 7.08], [1.87, 0.14, 8.25], [1.87, 2.44, 9.43], [0.0, 4.21, 9.66], [1.87, 5.98, 9.89], [0.0, 1.74, 11.07], [0.0, 4.04, 12.24], [1.87, 5.81, 12.47], [1.87, 1.04, 12.71], [1.87, 3.34, 13.88], [1.87, 5.64, 15.05], [1.87, 0.87, 15.28], [3.74, 2.64, 15.52], [-0.0, 4.94, 16.69], [1.87, 0.7, 17.86], [0.0, 2.47, 18.1], [1.87, 4.24, 18.33], [0.0, 0.0, 19.5], [1.87, 7.39, 6.61], [0.0, 9.15, 6.85], [1.87, 10.92, 7.08], [0.0, 6.68, 8.25], [0.0, 8.99, 9.43], [1.87, 10.75, 9.66], [3.74, 12.52, 9.89], [1.87, 8.28, 11.07], [1.87, 10.59, 12.24], [0.0, 12.35, 12.47], [3.74, 7.58, 12.71], [0.0, 9.88, 13.88], [0.0, 12.19, 15.05], [-0.0, 7.41, 15.28], [1.87, 9.18, 15.52], [1.87, 11.48, 16.69], [0.0, 7.24, 17.86], [1.87, 9.01, 18.1], [3.74, 10.78, 18.33], [1.87, 6.54, 19.5], [3.72, 3.24, 33.71], [1.85, 2.15, 32.41], [3.72, 1.03, 30.1], [3.72, 3.21, 28.81], [1.85, 2.12, 26.49], [3.71, 1.03, 25.19], [1.84, 2.38, 22.26], [3.71, 2.15, 20.63], [1.85, 13.06, 33.71], [3.72, 11.96, 32.41], [1.85, 10.85, 30.1], [1.85, 13.02, 28.81], [3.71, 11.93, 26.49], [1.85, 10.82, 25.19], [1.85, 0.02, 23.14], [3.71, 12.15, 21.7], [3.72, 9.78, 33.71], [1.85, 8.69, 32.41], [3.72, 7.58, 30.1], [3.72, 9.75, 28.81], [1.85, 8.66, 26.49], [3.72, 7.56, 25.2], [3.72, 9.69, 22.13], [1.85, 9.08, 20.55], [1.85, 6.51, 33.71], [3.72, 5.42, 32.41], [1.85, 4.3, 30.1], [1.85, 6.48, 28.81], [3.71, 5.39, 26.49], [1.85, 4.3, 25.2], [1.86, 6.79, 21.96], [3.73, 5.4, 21.03]], "relaxed_positions_A": [[0.0, 0.84, 6.61], [1.87, 2.61, 6.85], [3.74, 4.38, 7.08], [1.87, 0.14, 8.25], [1.87, 2.44, 9.43], [0.0, 4.21, 9.66], [1.87, 5.98, 9.89], [0.0, 1.74, 11.07], [0.0, 4.04, 12.24], [1.87, 5.81, 12.47], [1.87, 1.04, 12.71], [1.87, 3.34, 13.88], [1.87, 5.64, 15.06], [1.87, 0.88, 15.25], [3.74, 2.67, 15.47], [-0.0, 4.97, 16.68], [1.87, 0.74, 17.81], [-0.0, 2.54, 17.99], [1.87, 4.22, 18.27], [-0.0, -0.08, 19.27], [1.87, 7.39, 6.61], [0.0, 9.15, 6.85], [1.87, 10.92, 7.08], [0.0, 6.68, 8.25], [0.0, 8.99, 9.43], [1.87, 10.75, 9.66], [3.74, 12.52, 9.89], [1.87, 8.28, 11.07], [1.87, 10.59, 12.24], [0.0, 12.35, 12.47], [3.74, 7.58, 12.71], [0.0, 9.88, 13.88], [-0.0, 12.18, 15.04], [-0.0, 7.42, 15.3], [1.87, 9.18, 15.52], [1.87, 11.47, 16.64], [-0.0, 7.25, 17.91], [1.87, 9.02, 18.15], [3.73, 10.77, 18.29], [1.87, 6.38, 19.52], [3.73, 3.24, 33.69], [1.86, 2.14, 32.39], [3.73, 1.03, 30.07], [3.73, 3.2, 28.79], [1.86, 2.11, 26.47], [3.73, 1.02, 25.18], [1.86, 2.31, 22.12], [3.73, 2.1, 20.51], [1.86, 13.05, 33.69], [3.73, 11.96, 32.39], [1.86, 10.84, 30.07], [1.86, 13.02, 28.79], [3.73, 11.93, 26.47], [1.86, 10.81, 25.17], [1.86, -0.05, 22.99], [3.73, 12.11, 21.58], [3.73, 9.78, 33.69], [1.86, 8.68, 32.39], [3.73, 7.57, 30.07], [3.73, 9.75, 28.79], [1.86, 8.65, 26.47], [3.73, 7.55, 25.18], [3.73, 9.76, 22.36], [1.86, 8.95, 20.89], [1.86, 6.51, 33.69], [3.73, 5.41, 32.39], [1.86, 4.3, 30.07], [1.86, 6.48, 28.79], [3.73, 5.38, 26.47], [1.86, 4.29, 25.17], [1.86, 6.76, 22.25], [3.73, 5.39, 21.24]], "largest_force_eV_per_A": 0.038}, "notes_on_the_results": {"warnings": ["As has few states at its Fermi level, which its faces, strain or doping can therefore move, and it's calculated without spin–orbit coupling.", "The joined cell has rearranged, moving an atom of As in As by 2.2 Å, and another search could end elsewhere."]}, "run_times": ["structure search with the learned potential PET-MAD and D3 (72 atoms): 116 s on 16 vCPUs (Intel Xeon).", "r²SCAN+rVV10 relaxation of a slab in our DFT code, 3 runs (32 to 72 atoms): 33 to 786 s each on 16 vCPUs (AMD EPYC, Intel Xeon).", "r²SCAN+rVV10 single point of a slab in our DFT code, 2 runs (40 to 72 atoms): 348 to 703 s each on 60 vCPUs (Intel Xeon).", "r²SCAN+rVV10 single point of a slab in our DFT code (32 atoms): 87 s on 16 vCPUs (AMD EPYC)."]}